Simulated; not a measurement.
{"formula": "TaI2Cl3", "space_group": "P-1", "property": "point defect", "of": {"defect": "interstitial I"}, "method": {"name": "r²SCAN+rVV10 supercell at one k-point, searched from several starting structures in PBEsol, corrected for its size, and set against HSE06's band edges", "program": "VASP 6.6.1, with our DFT code for the band edges and the permittivity, and pydefect 0.10.1 for the correction"}, "notes": ["Charges from +3 to −1 were calculated, in a supercell of 48 atoms whose images lie 12.0 Å apart. There, at one mean-value k-point, away from Γ, VASP relaxed 22 defect structures with PBEsol, and then, with r²SCAN+rVV10, the best at each charge that the defect held. A relaxation stops, often at its first step in the second functional, once it is predicted to gain under 4 meV more in the first or 8 meV in the second, and that gain is counted. One that runs out of steps may have up to 50 meV left. The size correction (after Kumagai and Oba) uses a static permittivity of 4.9 to 8.1 by axis.", "Each charge's spin was chosen at a k-point that splits degenerate levels, and in PBEsol unless another came close there, so a higher one may be the true one. Only its likeliest places were calculated, so a lower one may have been missed. Only the nearest neighbours are listed, so longer bonds may be left out.", "The remaining notes are on the crystal's structure and ground state.", "With spin–orbit coupling a gap in r²SCAN+rVV10 is usually too narrow, so it needn't be nearer the real one than the gap without."], "caution": "Some of these results are doubtful; see the notes after them.", "values": {"stable_charges": null, "transition_levels": null, "formation_energy_with_fermi_level_at_valence_band_top_eV": null, "formation_energy_with_fermi_level_in_mid_gap_eV": null}, "structure": {"cell": {"a": 6.223, "b": 6.971, "c": 10.429, "alpha": 109.41, "beta": 91.84, "gamma": 112.48}, "sites": [["Ta", "2i", 0.1092, 0.2384, 0.2195], ["I", "2i", 0.2911, 0.1741, 0.9622], ["I", "2i", 0.4962, 0.6072, 0.3456], ["Cl", "2i", 0.0983, 0.783, 0.6057], ["Cl", "2i", 0.0779, 0.5803, 0.8567], ["Cl", "2i", 0.2706, 0.0045, 0.2522]], "relaxed_in": "r²SCAN+rVV10", "starting_structure": "a calculated one from the Open Quantum Materials Database"}, "ground_state": {"method": "r²SCAN+rVV10", "program": "our DFT code", "energy_above_hull_meV_per_atom": 15, "magnetic_order": "none"}, "notes_on_the_results": {"notes": ["The band edges are HSE06's, by our DFT code, 2.4 eV apart. Aligned by the mean electrostatic potential, HSE06's valence-band top lies 0.35 eV below r²SCAN+rVV10's, and its conduction-band bottom 0.25 eV above r²SCAN+rVV10's, whose gap is 1.85 eV with the supercell's settings. These values leave out spin–orbit coupling, which narrows the ground state's gap by 0.23 eV. Unless it is said below, a deep level stays put while those edges move, so its depth changes by that edge's shift.", "The defect's levels aren't settled, since at a charge of +3 the whole cell rearranged. Started from the same rearrangement, the perfect supercell gains nothing that matters in PBEsol, so the rearrangement is the defect's own, and reaches too far for this cell.", "The study goes on without counting those runs of the defect, so none of the numbers below is settled. As the Fermi level rises through the gap, the defect's charge goes from +1 to 0, then −1. (+1/0) lies 1.36 eV above the valence-band top and 1.09 eV below the conduction-band bottom. (0/−1) lies 1.95 eV above the valence-band top and 0.50 eV below the conduction-band bottom. A missing state could only deepen the acceptor level.", "At a charge of −1, it has 4 Cl at 3.21 to 3.25 Å and 2 I at 3.34 Å, and 2 I atoms have moved 0.7 Å away from it. At a charge of 0, with one unpaired electron and 74% of the atoms' spin on one I and two Ta, it has 2 I at 3.07 Å and 4 Cl at 3.24 to 3.31 Å. At a charge of +1, it has 2 I at 2.90 to 2.94 Å and 4 Cl at 3.24 to 3.30 Å.", "Formation energy, not settled: 2.03 eV with the Fermi level in mid-gap (0.80 eV at the valence-band top and 1.67 eV at the conduction-band bottom), with a chemical potential, counted from the element at 0 K, of −0.31 eV for I, in equilibrium with solid TaCl₅ from the Materials Project, solid TaI₅ from the Materials Project and solid TaI₂Cl₂ from the Materials Project. By these energies the crystal can't form from Cl₂ and I₂ at 1000 K and 1 bar (−1.20 eV for Cl and −1.06 eV for I), so, of the growths that its competing phases allow, the one that needs the least of those gases is taken, whether or not it is the best. These energies put the crystal 15 meV per atom above its competing phases of other formulas, which is within the functional's error, so it is taken as level with them, which narrows the chemical potentials' range or fixes them.", "At a charge of −1 the defect can capture a hole from the valence-band top, which frees 1.95 eV. Its luminescence isn't settled, since its levels aren't, so these numbers are only for information. The atoms then move, by 7.7 amu^½ Å in mass-weighted distance, and give 0.33 eV to phonons, so the emission peaks at 1.62 eV. Of that relaxation, 0.09 eV is the correction for the cell's size, mostly for the ions' polarisation beyond it. The motion and its forces are only those within the cell. By the forces that set off that motion, the phonons' mean energy is 20 meV, and so the Huang–Rhys factor is 17. That makes the band 0.19 eV wide at half its height in the cold, and 0.32 eV at 300 K. The two states' parabolas cross 2.0 eV up, which is the classical barrier to capture without light. Any error in HSE06's gap passes into these energies.", "At a charge of +3, +1 and −1 at least one starting structure didn't settle, or rearranged the whole cell, and is left out.", "These further numbers aren't settled. Another state at a charge of +3 isn't counted, since the whole cell rearranged. If it is counted, then by r²SCAN+rVV10's own states, at +3, +2, +1, 0 and −1, (+3/+1) lies 0.18 eV above the valence-band top.", "The remaining notes are on the crystal's structure and ground state.", "The crystal's relaxation moved far from the starting structure.", "In our tests on crystals of molecules, so narrow a gap in r²SCAN+rVV10 was typically 25 to 40% narrower than HSE06's."], "on_the_method": {"known_error": "This sort of defect wasn't checked systematically, but donors' levels deeper than 0.1 eV were 0.4 eV from measured ones on average, and anion vacancies' 0.6 eV; formation energies were 0.5 eV off for Schottky and Frenkel pairs, nearly all in halides, and a like calculation of neutral oxygen vacancies was 0.8 eV off."}}, "run_times": {"this_property": ["Our DFT code, r²SCAN single point (12 atoms, 24 k-points): 11 s on 4 vCPUs (Intel Xeon).", "Our DFT code, r²SCAN single point (12 atoms, 120 k-points): 15 s on 16 vCPUs (Intel Xeon).", "Our DFT code, r²SCAN single point with band energies, 2 runs (12 atoms, 24 k-points): 10 s (bands at 38 k-points) and 11 s (bands at 77 k-points) on 16 vCPUs (Intel Xeon).", "Our DFT code, r²SCAN single point with band energies, 2 runs (12 atoms): 17 s (24 k-points, bands at 15 k-points) and 36 s (60 k-points, bands at 4 k-points) on 4 vCPUs (Intel Xeon).", "Our DFT code, HSE06 single point with band energies (12 atoms, 24 k-points, bands at 3 k-points): 4.4 min on 16 vCPUs (Intel Xeon).", "Our DFT code, r²SCAN DFPT Γ-point phonons, permittivity and Born charges with their ground state (12 atoms, 48 k-points, further k-points of its own for the field's response): 78 s on 16 vCPUs (Intel Xeon).", "pydefect, finite-size charge corrections, 26 runs: 2 to 3 s each on 4 vCPUs (AMD EPYC), summing to 62 s.", "Its runs, timed or not, include those on the perfect crystal, and any on an element, but not those behind its hull of competing phases."]}}